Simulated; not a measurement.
{"formula": "Th2CBr3", "space_group": "C2/m", "property": "refractive index and optical absorption", "method": {"name": "r²SCAN+rVV10 by independent particles, moved to HSE06's gap, without excitons, local fields, phonons or spin–orbit coupling", "program": "dft", "known_error": "In our tests on 54 crystals with direct gaps over 1.2 eV, it missed the refractive index measured below the gap by 3% on average, while Abbe numbers were about a quarter too high, and absorption near the edge was often only half the measured."}, "notes": ["Coordinates of k are in the reciprocal axes of the conventional cell."], "caution": "The crystal's structure or ground state is in some doubt; see the notes after the results.", "structure": {"cell": {"a": 16.837, "b": 4.155, "c": 11.111, "beta": 119.08}, "sites": [["Th", "4i", 0.0826, 0, 0.4531], ["Th", "4i", 0.3692, 0, 0.2187], ["C", "4i", 0.0781, 0, 0.6635], ["Br", "4i", 0.1615, 0, 0.018], ["Br", "4i", 0.267, 0, 0.3821], ["Br", "4i", 0.4499, 0, 0.7743]], "relaxed_in": "r²SCAN+rVV10", "starting_structure": "a calculated one from the Alexandria database"}, "values": {"refractive_index_at_long_wavelengths": 2.81, "electronic_permittivity": 7.87, "refractive_index_at_589_nm": 2.17, "refractive_index_at_589_nm_by_polarisation": {"at 19° from a": 1.82, "along b": 2.22, "at 48° from c": 2.48}, "birefringence_at_long_wavelengths": 0.155, "birefringence_at_589_nm": 0.657, "abbe_number": null, "onset_of_direct_absorption_at_1_per_μm_eV": 0.84, "onset_above_band_gap_eV": 0.52, "onset_of_direct_absorption_at_10_per_μm_eV": 1.43, "direct_absorption_at_589_nm_per_μm": 13, "efficiency_of_an_ideal_solar_cell_0.5_μm_thick_by_direct_absorption_percent": 4.1}, "ground_state": {"method": "r²SCAN+rVV10", "program": "dft", "energy_above_hull_meV_per_atom": 4, "magnetic_order": "none"}, "notes_on_the_results": {"notes": ["Every transition is moved up by 0.27 eV, which makes the least direct gap 0.84 eV, as in HSE06. The band gap in HSE06 is 0.32 eV, and without phonons nothing is absorbed between the two.", "The transition across r²SCAN+rVV10's least direct gap, at a point near k = (0.03, 0.5, −0.5), is weak: its Kane energy 2|p|²/m is 0.01 eV, as a mean over polarisations. No transition at that point up to 3.0 eV higher has a mean Kane energy of 1 eV.", "The polarisations' onsets lie close together: their spread, from where one reaches 1 per μm to where all do, is 0.04 eV.", "Up to 8 eV, the mean ε₂, smoothed by 0.1 eV, has peaks of 4.9 at 1.7 eV, 6.4 at 4.2 eV, 6.7 at 6.2 eV and 6.4 at 7.2 eV.", "Light of 589 nm lies above the direct gap, so the index there is the real part of a complex one, which we haven't tested and which can change fast with the wavelength. The mean index doesn't rise from 656 nm to 486, where it is 2.60 and 2.36, so it has no Abbe number.", "Sunlight (AM1.5G) offers 68.7 mA/cm² above the band gap of 0.32 eV, of which a film 500 nm thick on a mirror, with no reflection at its front, absorbs 52.0 by direct transitions. With only the radiative loss of a perfect absorber with that gap, a film's efficiency would be 4.1%.", "The onsets share the error of HSE06's gap. In our tests on 27 semiconductors to which it gave under 1 eV, HSE06 missed the measured gap by 0.2 eV on average.", "The remaining notes are on the crystal's structure and ground state.", "The crystal's strongest bonds, judged by their lengths, formed layers before its relaxation, and now form a three-dimensional network.", "In r²SCAN+rVV10, a gap as narrow as this crystal's is often half the real one, or less."]}, "run_times": {"this_property": ["HSE06 single point with band energies, 2 runs (12 atoms, 54 k-points): 53 s (bands at 14 k-points) and 54 s (bands at 6 k-points) on 16 vCPUs (Intel Xeon).", "r²SCAN+rVV10 single point with independent-particle optics (12 atoms, 108 k-points, 158 bands, k·p interpolation between the k-points): 74 s on 16 vCPUs (Intel Xeon).", "r²SCAN+rVV10 single point with independent-particle optics (12 atoms, 108 k-points, 1 k-point for the optics, 67 empty bands): 19 s on 16 vCPUs (Intel Xeon).", "Together these used 53 vCPU-minutes."]}}